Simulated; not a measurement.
{"formula": "C12H26Cl2N2O2", "space_group": "P-1", "property": "relaxed structure and formation energy", "method": {"name": "r²SCAN+rVV10", "program": "dft", "known_error": "On molecular and organic crystals with hydrogen in our tests, none with a Hubbard U, it put 14 formation energies 0.1 eV per atom below their measured enthalpies, and made volumes 5% too small, on average. Its competing phases and elements may have used any of our builds. Put on one zero, their energies agreed within 0.13 meV per atom in nine of ten, but about one magnetic run in fifty ended in another state."}, "notes": ["The hull is built from a list of measured and predicted phases of these elements, in the same method. Most of those were relaxed by a learned potential and then loosely by DFT, which in a few left the potential's cell as it was.", "The formation energy leaves out zero-point energy, which matters with so much hydrogen, and in our tests those of compounds rich in N–H bonds lay 0.06 to 0.19 eV per atom below their measured enthalpies.", "The cohesive energy is relative to free atoms, and not to free molecules.", "An organic compound can lie far above the hull and still keep, since its bonds change only over high barriers.", "The groups are judged by their atoms' distances, and leave out bonds to metals.", "A label such as C1 counts that element's sites, in the structure's order.", "The formation energy is relative to graphite, H₂ molecules, O₂ molecules, N₂ molecules and Cl₂ molecules.", "Our list of phases has no other structure of this formula, so none was compared.", "In a crystal of molecules, the gap in r²SCAN+rVV10 was typically 35 to 45% narrower than by G₀W₀ in our tests."], "structure": {"cell": {"a": 5.702, "b": 7.066, "c": 9.888, "alpha": 104.45, "beta": 95.24, "gamma": 110.03}, "sites": [["C", "2i", 0.0167, 0.035, 0.4338], ["C", "2i", 0.1286, 0.8956, 0.8467], ["C", "2i", 0.1198, 0.7544, 0.7009], ["C", "2i", 0.1654, 0.7666, 0.946], ["C", "2i", 0.2954, 0.6224, 0.8693], ["C", "2i", 0.3268, 0.6707, 0.7276], ["H", "2i", 0.0194, 0.3307, 0.0385], ["H", "2i", -0.0225, 0.9, 0.3405], ["H", "2i", 0.0633, 0.3782, 0.3394], ["H", "2i", 0.0424, 0.0688, 0.1464], ["H", "2i", 0.1674, 0.7617, 0.4955], ["H", "2i", 0.1726, 0.4564, 0.8456], ["H", "2i", 0.2088, 0.1491, 0.4454], ["H", "2i", 0.291, 0.0457, 0.8709], ["H", "2i", 0.2754, 0.8677, 0.0511], ["H", "2i", 0.3475, 0.9865, 0.6225], ["H", "2i", 0.422, 0.4381, 0.6327], ["H", "2i", 0.4773, 0.6466, 0.9314], ["H", "2i", 0.5127, 0.7993, 0.741], ["O", "2i", 0.2966, 0.4975, 0.6096], ["N", "2i", 0.1662, 0.8646, 0.5902], ["Cl", "2i", 0.3596, 0.7269, 0.3004]], "relaxed_in": "r²SCAN+rVV10", "before_relaxation": {"source": "a measured one from the Crystallography Open Database", "space_group": "P-1", "cell": {"a": 5.833, "b": 7.118, "c": 9.926, "alpha": 103.42, "beta": 94.39, "gamma": 109.44}, "sites": [["C", "2i", 0.0203, 0.041, 0.4364], ["C", "2i", 0.1087, 0.8794, 0.8416], ["C", "2i", 0.1192, 0.7509, 0.6992], ["C", "2i", 0.153, 0.7544, 0.9409], ["C", "2i", 0.2851, 0.6173, 0.8665], ["C", "2i", 0.3207, 0.6696, 0.7274], ["H", "2i", 0.0057, 0.3319, 0.0392], ["H", "2i", 0.0065, 0.9267, 0.3536], ["H", "2i", 0.0406, 0.369, 0.3349], ["H", "2i", 0.0544, 0.1067, 0.1559], ["H", "2i", 0.1705, 0.7784, 0.5086], ["H", "2i", 0.1841, 0.469, 0.8503], ["H", "2i", 0.1879, 0.1471, 0.453], ["H", "2i", 0.2385, 0.0191, 0.8663], ["H", "2i", 0.2562, 0.8486, 0.0308], ["H", "2i", 0.318, 0.971, 0.6197], ["H", "2i", 0.4054, 0.4516, 0.6297], ["H", "2i", 0.4463, 0.6472, 0.9237], ["H", "2i", 0.4847, 0.7823, 0.7397], ["O", "2i", 0.3001, 0.5031, 0.6121], ["N", "2i", 0.1655, 0.8668, 0.5913], ["Cl", "2i", 0.3688, 0.7362, 0.3062]]}}, "values": {"formation_energy_eV_per_atom": -0.325, "energy_above_hull_meV_per_atom": 115, "cohesive_energy_eV_per_atom": 4.22, "band_gap_eV": 5.99, "gap_is_direct": true, "least_direct_gap_eV": 5.99, "density_g_per_cm3": 1.41, "volume_Å3_per_atom": 8.08, "magnetic_order": "none", "covalent_groups_of_non_metals_per_formula_unit": {"C12H26N2O2": 1}, "dimensions_of_bonding": 0, "is_polar": false, "nearest_neighbours_Å": {"H–O": 0.98, "H–N": 1.03, "C–H": 1.09, "H–Cl": 2.04}, "neighbours": {"C1": "2 H at 1.09 Å (109° apart), 1 N at 1.48 Å and 1 C at 1.52 Å (N–C–C 109°)", "C2, C4 and C5": "2 H at 1.09 to 1.10 Å (107 to 108° apart) and 2 C at 1.52 to 1.55 Å (C–C–C 103 to 106°)", "C3": "1 H at 1.09 Å, 1 N at 1.49 Å and 2 C at 1.52 Å", "C6": "1 H at 1.10 Å, 1 O at 1.41 Å and 2 C at 1.52 and 1.54 Å", "H1, H2, H3, H4, H6, H7, H8, H9, H12 and H13": "1 C at 1.09 to 1.10 Å", "H5": "1 N at 1.03 Å, facing 1 Cl at 2.31 Å (N–H···Cl 145°)", "H10": "1 N at 1.05 Å, facing 1 Cl at 2.04 Å (N–H···Cl 164°)", "H11": "1 O at 0.98 Å, facing 1 Cl at 2.14 Å (O–H···Cl 169°)", "O": "1 H at 0.98 Å and 1 C at 1.41 Å", "N": "2 H at 1.03 and 1.05 Å (107° apart) and 2 C at 1.48 and 1.49 Å (C–N–C 114°)", "Cl": "1 H at 2.04 Å"}, "lowest_mixture_of_other_formulas": [{"formula": "CH4", "space_group": "I-43m", "share_of_atoms": 0.398, "formation_energy_eV_per_atom": -0.258, "structure_is_from": "the Materials Project"}, {"formula": "NH4Cl", "space_group": "P-43m", "share_of_atoms": 0.273, "formation_energy_eV_per_atom": -0.706, "structure_is_from": "the Materials Project"}, {"formula": "C", "share_of_atoms": 0.193}, {"formula": "H2O", "space_group": "R-3", "share_of_atoms": 0.136, "formation_energy_eV_per_atom": -1.067, "structure_is_from": "the Materials Project"}], "energy_above_that_mixture_meV_per_atom": 115}, "measured": ["Measured at 173 K: a = 5.833 Å, b = 7.118 Å, c = 9.926 Å, α = 103.42°, β = 94.39° and γ = 109.44° (Inorganic Chemistry, 2010; COD 4316414). The relaxed volume is 4.6% smaller. In the measured cell, the relaxed fractional coordinates put every atom but H within 0.13 Å of its measured place, and every H within 0.30 Å. A measured place of H is often rough, above all where it was found with X-rays, which hardly see H and put it too near the atom that it is bonded to.", "Measured: volume 8.47 Å³/atom (173 K, diffraction)."], "notes_on_the_results": {"notes": ["DFT reaches this structure both by itself and after a learned potential has taken the relaxation's first steps. No distortion of lower symmetry was looked for, except any that an order of spins or orbitals brings, so the crystal may be unstable against one.", "The strongest bonds, judged by their lengths, form separate C₁₂H₂₆O₂N₂ groups and single Cl atoms, and the shortest contact between those is H–Cl at 2.04 Å. Between atoms other than H it is O–N at 3.05 Å.", "No moments survive from a start with parallel spins.", "The band gap is direct, at the zone-boundary point k = (0.5, 0, −0.5). The conduction bands are as low at the zone-boundary point k = (0.5, 0, 0), to within 0.01 eV. Here k is in the reciprocal axes of the conventional cell."]}, "run_times": {"relaxation_and_ground_state": ["The learned potential PET-MAD, first guess at the structure, which DFT may not use (44 atoms): 2.8 min on 4 vCPUs (AMD EPYC).", "r²SCAN+rVV10 single point, 2 runs (44 atoms, 24 k-points, spin-polarised): 9 s each on 16 vCPUs (AMD EPYC).", "r²SCAN+rVV10 relaxation, 4 runs (44 atoms): from 14 s (18 k-points, 8 steps) to 24 s (120 k-points, 2 steps) on 16 vCPUs (AMD EPYC), summing to 76 s.", "r²SCAN+rVV10 single point with band energies, 2 runs (44 atoms, 36 k-points): 11 s (bands at 34 k-points) and 12 s (bands at 116 k-points) on 16 vCPUs (AMD EPYC).", "Together these used 43 vCPU-minutes."]}}